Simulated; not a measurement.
{"formula": "MgPdCuAl", "space_group": "F-43m", "property": "plasma frequency and Fermi velocity", "method": {"name": "r²SCAN", "program": "The DFT code and BoltzTraP2 26.3.1", "known_error": "In our tests on 28 metals, its plasma frequencies missed the measured ones by 13% in the median and were mostly too high, most of all in the magnets Fe and FeSn, at 1.7 and 2.6 times the measured."}, "notes": ["BoltzTraP2 interpolated the bands from 120 irreducible k-points. The sums over the Fermi surface are at 300 K, without spin–orbit coupling. The plasma frequency is Drude's, unscreened. All electrons are taken to have one mean free path λ, which isn't calculated. Correlations that make electrons heavier are left out."], "values": {"plasma_frequency_eV": 8.26, "rms_fermi_velocity_1e5_m_per_s": 11.6, "resistivity_times_mean_free_path_1e-16_ohm_m2": 8.39}, "structure": {"cell": {"a": 6.128}, "sites": [["Mg", "4a", 0, 0, 0], ["Pd", "4c", 0.25, 0.25, 0.25], ["Cu", "4d", 0.75, 0.75, 0.75], ["Al", "4b", 0.5, 0.5, 0.5]], "relaxed_in": "r²SCAN", "starting_structure": "a calculated one from the Open Quantum Materials Database"}, "ground_state": {"method": "r²SCAN", "program": "dft", "energy_above_hull_meV_per_atom": 35, "magnetic_order": "none"}, "notes_on_the_results": {"notes": ["On their own k-mesh, these sums have 0.28 states per eV and atom at the Fermi level."]}, "run_times": {"this_property": ["r²SCAN single point with band energies, 3 runs (4 atoms, 9×9×9 k-mesh): from 6 s (bands at 56 k-points) to 11 s (bands at 320 k-points) on 4 vCPUs (AMD EPYC), summing to 23 s.", "BoltzTraP2, band interpolation and Boltzmann transport, 2 runs (4 atoms, 3 bands): 9 s (56 irreducible k-points) and 9 s (120 irreducible k-points) on 4 vCPUs (AMD EPYC).", "Together these used 2.7 vCPU-minutes."]}}